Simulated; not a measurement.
{"formula": "Sr2YTaO6", "space_group": "P2_1/c", "property": "the electronic and static permittivities, Born charges and optical vibrations at Γ", "method": {"name": "the dielectric response, starting from the crystal as relaxed in PBE0", "program": "our DFT code", "run_in": "PBE0", "by_quantity": ["birefringence: PBE0, of the electrons alone, at long wavelengths; in size", "refractive index: PBE0, of the electrons alone, at long wavelengths"], "in_general": "Perturbation theory gives the electronic permittivity and, except in most magnets, the Born charges. Where it can't take the ground state's functional, another stands in. Harmonic vibrations give the ions' part. Against measurements, r²SCAN's electronic permittivity was typically 5% off (HSE06's 2%), at worst 31% high or 66% low, and the top frequency 3%. Across 120 crystals, r²SCAN's static permittivity was typically 4% off below 20, and 21% above. Our DFT code gives the electrons' response and force constants. A repeat uses VASP. Our own scripts take slopes where runs give only forces or Berry phases, impose symmetry and sum rules, find the modes, and apply Gonze and Lee's formulas.", "caveats": ["Our DFT code calculated the response to a field and the vibrations at Γ by perturbation theory in PBE0, for the relaxed crystal. The force constants come from a coarser k-mesh than usual, and are corrected by the change that r²SCAN shows between the two. The field's k-mesh was a little too coarse. So the response is corrected by two thirds of the change that r²SCAN shows from that mesh to a converged one, since HSE06's electronic permittivity changed by about that share in our tests.", "Those differ slightly, which adds to the error of any difference between the runs, and can by itself fail a check."]}, "values": {"electronic_permittivity": 3.82, "static_permittivity": 26.6, "refractive_index": 1.955, "birefringence": 0.009, "lowest_optical_vibration_at_Γ_in_cm⁻¹": 87, "highest_vibration_at_Γ_without_the_longitudinal_shift_in_cm⁻¹": 810, "highest_vibration_at_Γ_with_the_longitudinal_shift_in_cm⁻¹": 810}, "structure": {"cell": {"a": 5.796, "b": 5.878, "c": 10.055, "beta": 125.01}, "sites": [["Sr", "4e", 0.2579, 0.0361, 0.7495], ["Y", "2a", 0, 0, 0], ["Ta", "2d", 0.5, 0, 0.5], ["O", "4e", 0.185, 0.0245, 0.2656], ["O", "4e", 0.2674, 0.6972, 0.0407], ["O", "4e", 0.3503, 0.2262, 0.0449]], "relaxed_in": "PBE0", "starting_structure": "a measured one from the Crystallography Open Database"}, "notes_on_the_results": {"notes": ["Our DFT code calculated the response to a field and the vibrations at Γ by perturbation theory in PBE0, for the relaxed crystal. The force constants come from a coarser k-mesh than usual, and are corrected by the change that r²SCAN shows between the two. The field's k-mesh was a little too coarse. So the response is corrected by two thirds of the change that r²SCAN shows from that mesh to a converged one, since HSE06's electronic permittivity changed by about that share in our tests. Uncorrected, its mean is 3.77.", "Electronic permittivity ε∞, with the ions held: 3.83 along b, and from 3.80 to 3.84 in the plane of a and c, with a mean of 3.82. Well below the gap and above the vibrations, the mean gives a refractive index of 1.955, and the birefringence is 0.009.", "Born charges in e, as means over directions: Sr +2.48, Y +4.36, Ta +6.53, O1 −2.64 (principal values −4.25, −1.95 and −1.73), O2 −2.64 (principal values −4.25, −1.89 and −1.78), O3 −2.64 (principal values −4.27, −1.86 and −1.78).", "Static permittivity, with the ions free and the cell held: 25.9 along b, and from 24.4 to 29.4 in the plane of a and c, with a mean of 26.6. Of the 22.8 that the ions add to the mean, 2.76 comes from the vibration at 208 cm⁻¹ (kinetic energy 52% Y, 34% O and 11% Ta), 1.98 from that at 98 cm⁻¹ (35% Ta, 30% O, 20% Y and 15% Sr) and 1.88 from that at 124 cm⁻¹ (48% Sr, 25% Ta, 14% Y and 13% O). The lowest vibration that adds 0.1 or more is at 93 cm⁻¹ (74% Sr and 19% Ta), and adds 0.35. The polar vibrations' mean frequency, weighted by what each adds and taken over inverse squares, is 164 cm⁻¹.", "Optical vibrations at Γ, without the longitudinal shift, run from 87 to 810 cm⁻¹, and number 57. The lowest one's kinetic energy is 40% Ta, 38% Sr and 15% O, and the highest one's 100% O. With the field that a long polar wave brings, the polar vibrations reach 707 cm⁻¹ at most, so the highest frequency is still the 810 of one that isn't polar."]}, "run_times": {"this_calculation": ["Our DFT code, PBE0 DFPT Γ-point phonons with their ground state (20 atoms, 18 k-points): 58 min on 16 vCPUs (Intel Xeon).", "Our DFT code, r²SCAN DFPT Γ-point phonons with their ground state, 2 runs (20 atoms): 31 s (18 k-points) and 35 s (36 k-points) on 16 vCPUs (Intel Xeon).", "Our DFT code, PBE0 single point (20 atoms, 8 k-points): 8 s on 16 vCPUs (AMD EPYC).", "Our DFT code, PBE0 DFPT permittivity and Born charges with their ground state (20 atoms, 8 k-points): 2.8 min on 16 vCPUs (Intel Xeon).", "Our DFT code, r²SCAN DFPT permittivity and Born charges with their ground state (20 atoms, 8 k-points): 34 s on 16 vCPUs (Intel Xeon).", "Our DFT code, r²SCAN DFPT permittivity and Born charges with their ground state (20 atoms, 36 k-points, further k-points of its own for the field's response): 18 s on 16 vCPUs (Intel Xeon).", "Together these used 17 vCPU-hours."]}}